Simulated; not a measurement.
{"title": "Diffusion of C through Al₃Sc, as an interstitial", "series": ["C in intermetallic compounds, between the sites", "Light impurities in Al₃Sc, between the sites"], "method": "Plane-wave PAW DFT in VASP 6.6.1, in a neutral periodic cell of the ideal crystal, of fixed size, with no spin–orbit coupling. The supercells have no spin, though PBEsol tested the guest's main structures for a moment. The learned potentials PET-OMat-S 1.0 and PET-MAD-S 1.6 proposed structures and shaped the optimiser's steps, and give none of the values. r²SCAN relaxed them with quicker settings: a coarse 2×2×2 k-mesh, a smearing of 0.2 eV, a cutoff of 400 eV, and softer PAW datasets, some with fewer semicore shells. Those also gave the guest's force constants, by central differences with the host held still. Its final energies are single points at 500 eV, with the recommended or harder datasets, on a 5×5×5 mesh in the coarse mesh's density (Harris's energy), extrapolated from a smearing of 0.1 eV to none. For those each structure was given any symmetry that it had within 0.1 Å, and stretched to those datasets' lattice, which was relaxed at 800 eV. r²SCAN+rVV10, PBEsol and RPBE gave single points at those structures on the coarse mesh, stretched to each one's own lattice (for r²SCAN+rVV10 only to first order, by the pressure), and take r²SCAN's correction for the mesh and its force constants. Each relaxed its own gases and elements.", "search": "Between them the potentials found 11 forms and tried 87 paths. r²SCAN's runs on those that could matter numbered 6 for single points, 1 for relaxations and 2 for searches for saddles. Each new saddle that converged was followed down to its ends. Twenty random cases were searched again, harder and from another seed but with the same potentials. They gave no path that was over 0.02 eV (1%) lower. The guest may push out a host atom that stays near, but the crystal has no other defect. In a real film, grain boundaries are often much faster than the lattice.", "definitions": "A migration barrier is the highest saddle of the lowest path found on which the guest can travel without end in those directions, over its lowest form. Directions are on the conventional cell's three axes. The diffusivity is a lone interstitial's, from harmonic transition-state theory for each hop found, summed over the crystal's network of them. It counts only the guest's own vibrations, and leaves out the host's, tunnelling, recrossing, expansion, melting and changes of phase. The theory fails where a barrier is under a few kT, and an error of 0.1 eV is 0.75 decades at 400 °C. The activation energy and D₀ are those of the tangent to ln D against 1/kT. The permeability is the interstitials' steady flux times a film's thickness, with 1 bar of each named gas on one side and no guest on the other. It assumes a dilute solution, surfaces in equilibrium with the gases, and that no compound of the guest forms, so under a reactive gas it's only a coefficient, to be scaled down to the guest's real activity. A relaxation volume is the defect's swelling of the crystal at a fixed shape: the rise in the cell's pressure times its volume, over the bulk modulus for an even scaling of the perfect crystal. A free crystal's can differ much where the crystal is anisotropic or its atoms shift under pressure, and a small one even in sign. The strain energy is roughly what the even swelling would release, and hasn't been taken off.", "known_errors": "The main method was set against measurements of B, C, N or O in compounds: 1 of its activation energies was off by 8% (0.17 eV too high). That had too few cases for a verdict. Any other quantity here is unchecked. In tests, a still finer mesh moved barriers by up to 0.04 eV (3%) in eight cases, harder datasets at 600 eV by up to 0.01 eV (1%) in six, and a self-consistent density by as much in five. The fine mesh's own correction can be 0.2 eV (about 10%), so the path that the coarse one chose may not be quite the lowest. The cell's size wasn't tested. Relaxation volumes come from the coarse mesh, and were up to 12% off for five interstitials, and probably about 20% for copper's vacancy, though one doubtful test gave 50%. A hop that seemed to lie well under the highest had only one single point, which can miss its top.", "host": {"name": "Al₃Sc", "structure": "Cu₃Au type", "space_group": "Pm-3m (221)", "r²SCAN lattice constants, Å": [4.087, 4.087, 4.087], "r²SCAN bulk modulus, under a uniform stretch with no relaxation, GPa": 92, "supercell": "108 sites, about 12 Å or more from their images", "formation energy, eV per atom": {"r²SCAN": -0.49, "r²SCAN+rVV10": -0.49, "PBEsol": -0.47, "RPBE": -0.44}, "r²SCAN mean Bader charges, e": {"Al": -0.42, "Sc": 1.25}}, "traps": "In r²SCAN, the Al vacancy binds this guest by 0.11 eV. Such traps lower the effective diffusivity, but not the steady permeation by interstitials.", "values": {"migration barrier in all three dimensions, eV": {"static": {"r²SCAN": 1.96, "r²SCAN+rVV10": 1.97, "PBEsol": 1.9, "RPBE": 1.76}, "with zero-point energies": {"r²SCAN": 1.93, "r²SCAN+rVV10": 1.94, "PBEsol": 1.87, "RPBE": 1.73}}, "agreement": "r²SCAN, r²SCAN+rVV10, PBEsol and RPBE put the lowest static barrier from 1.76 to 1.97 eV, a spread of 11% of r²SCAN's value.", "diffusivity": {"log₁₀ D, with D in m²/s": {"100 °C": {"r²SCAN": -31.8, "r²SCAN+rVV10": -32.0, "PBEsol": -31.1, "RPBE": -29.1}, "400 °C": {"r²SCAN": -20.1, "r²SCAN+rVV10": -20.2, "PBEsol": -19.6, "RPBE": -18.6}, "800 °C": {"r²SCAN": -14.6, "r²SCAN+rVV10": -14.7, "PBEsol": -14.4, "RPBE": -13.7}}, "activation energy at 400 °C, eV": {"r²SCAN": 1.95, "r²SCAN+rVV10": 1.97, "PBEsol": 1.89, "RPBE": 1.75}, "log₁₀ D₀ at 400 °C, with D₀ in m²/s": {"r²SCAN": -5.4, "r²SCAN+rVV10": -5.4, "PBEsol": -5.5, "RPBE": -5.5}}, "log₁₀ of the permeability, in atoms m⁻¹ s⁻¹": {"under CH₄ and H₂": {"100 °C": {"r²SCAN": -23.5, "r²SCAN+rVV10": -22.3, "PBEsol": -23.8, "RPBE": -22.7}, "400 °C": {"r²SCAN": -0.4, "r²SCAN+rVV10": 0.3, "PBEsol": -0.6, "RPBE": 0.1}, "800 °C": {"r²SCAN": 10.6, "r²SCAN+rVV10": 11.0, "PBEsol": 10.4, "RPBE": 10.8}}}}, "the lowest form, in r²SCAN": {"form": "The guest lies 2.04 Å from the nearest site, which is one of Al.", "guest's nearest atoms' distances, Å": {"Al": [2.02, 2.02, 2.02, 2.02], "Sc": [2.17, 2.17]}, "guest's Bader charge, e": -3.15, "guest's Bader volume, Å³": 18.0, "quanta of the guest's vibrations, meV": [74, 74, 74], "relaxation volume, Å³": 8.1, "strain energy of the fixed cell, eV": 0.01, "atoms around the guest (x y z from it, Å)": "Al -2.02 0.00 0.00; Al 2.02 0.00 0.00; Al 0.00 2.02 0.00; Al 0.00 -2.02 0.00; Sc 0.00 0.00 -2.17; Sc 0.00 0.00 2.17; Al -2.06 2.06 -2.08; Al 2.06 2.06 -2.08"}, "the highest saddle for travel in all three dimensions, in r²SCAN": {"on a hop in which": "the guest moves 1.67 Å", "form": "The guest lies 1.53 Å from the nearest site, which is one of Al.", "guest's nearest atoms' distances, Å": {"Al": [1.87, 1.87, 2.38], "Sc": [2.15, 2.32]}, "guest's Bader charge, e": -2.68, "guest's Bader volume, Å³": 17.4, "quanta of the guest's vibrations across the path, meV": [52, 102], "relaxation volume, Å³": 12.8, "strain energy of the fixed cell, eV": 0.03, "atoms around the guest (x y z from it, Å)": "Al -1.61 -0.93 -0.24; Al 0.93 1.61 -0.24; Sc 0.75 -0.75 1.87; Sc 0.64 -0.64 -2.14; Al -1.24 1.24 1.61; Al 2.79 -0.70 -0.19; Al 0.70 -2.79 -0.19; Al -1.39 1.39 -2.26"}, "path": {"about": "These hops can be repeated without end, with any steps between forms that differ by under 0.35 Å, which are taken to have no barrier and aren't listed. Energies here are r²SCAN's with the quicker settings, which can be 0.1 eV or more off, over form A, which is the lowest. A form with no energy wasn't fully relaxed in DFT, and its shape may be a learned potential's.", "forms": {"A": {"energy, eV": 0.0, "form": "The guest lies 2.04 Å from the nearest site, which is one of Al.", "guest's nearest atoms' distances, Å": {"Al": [2.02, 2.02, 2.02, 2.02], "Sc": [2.17, 2.17]}}, "B": {"energy, eV": null, "form": "The guest lies 1.46 Å from the nearest site, which is one of Al.", "guest's nearest atoms' distances, Å": {"Al": [1.9, 1.9, 2.14, 2.14]}}}, "hops": [{"from": "A", "to": "B", "in which": "the guest moves 1.67 Å", "top, eV": 1.89}, {"from": "B", "to": "B", "in which": "the guest moves 1.22 Å", "top, eV": 1.7}, {"from": "B", "to": "A", "in which": "the guest moves 1.67 Å", "top, eV": 1.89}]}, "run_times": ["a perfect crystal, relaxed in r²SCAN in VASP, 5 runs (1 to 4 atoms): 45 to 265 s each on 32 vCPUs (AMD EPYC).", "a perfect crystal, relaxed in PBEsol in VASP, 4 runs (1 to 4 atoms): 27 to 106 s each on 32 vCPUs (AMD EPYC).", "a perfect crystal, relaxed in RPBE in VASP, 4 runs (1 to 4 atoms): 27 to 97 s each on 32 vCPUs (AMD EPYC, Intel Xeon).", "a perfect crystal, relaxed in r²SCAN+rVV10 in VASP, 4 runs (1 to 4 atoms): 52 to 306 s each on 32 vCPUs (AMD EPYC).", "a reference gas, relaxed in r²SCAN in VASP, with its vibrations, 2 runs (2 to 5 atoms): 197 to 443 s each on 16 vCPUs (AMD EPYC).", "a reference gas, relaxed in PBEsol in VASP, with its vibrations, 2 runs (2 to 5 atoms): 195 to 223 s each on 16 vCPUs (AMD EPYC).", "a reference gas, relaxed in RPBE in VASP, with its vibrations, 2 runs (2 to 5 atoms): 90 to 269 s each on 16 vCPUs (AMD EPYC, Intel Xeon).", "a reference gas, relaxed in r²SCAN+rVV10 in VASP, with its vibrations, 2 runs (2 to 5 atoms): 550 to 2,214 s each on 16 vCPUs (AMD EPYC).", "single points in r²SCAN and r²SCAN+rVV10 in VASP, with Bader charges by critic2, and r²SCAN's levels on the fine mesh, 4 runs (108 to 109 atoms): 1,642 to 3,145 s each on 32 vCPUs (AMD EPYC, Intel Xeon).", "a PBEsol single point in VASP, on the coarse mesh, 4 runs (108 to 109 atoms): 301 to 486 s each on 16 vCPUs (AMD EPYC, Intel Xeon).", "a RPBE single point in VASP, on the coarse mesh, 4 runs (108 to 109 atoms): 404 to 478 s each on 16 vCPUs (AMD EPYC, Intel Xeon).", "a search for forms and paths with the learned potential PET-OMat-S 1.0, which only proposes structures (109 atoms): 498 s on 8 vCPUs (AMD EPYC).", "a search for forms and paths with the learned potential PET-MAD-S 1.6, which only proposes structures (109 atoms): 1,224 s on 8 vCPUs (AMD EPYC).", "the choice of the next runs, with any further paths from the learned potential PET-OMat-S 1.0, 4 runs: 2 s each on 4 vCPUs (AMD EPYC).", "a r²SCAN single point in VASP, to screen a proposed structure, 6 runs (109 atoms): 426 to 742 s each on 16 vCPUs (AMD EPYC, Intel Xeon).", "a r²SCAN relaxation in VASP, with the guest's force constants (109 atoms): 1,013 s on 32 vCPUs (AMD EPYC).", "a r²SCAN search for a saddle in VASP, with the guest's force constants and a descent to its ends, 2 runs (109 atoms): 2,770 to 2,798 s each on 32 vCPUs (AMD EPYC, Intel Xeon).", "PBEsol single points in VASP, with and without spin, 2 runs (109 atoms): 1,281 to 1,379 s each on 16 vCPUs (AMD EPYC, Intel Xeon)."]}